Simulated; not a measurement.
{"formula": "Ca6PtZn5", "space_group": "Cmmm", "property": "electric field gradients and quadrupole couplings", "method": {"name": "r²SCAN", "program": "dft", "known_error": "These runs use's own PAW data, which differ from the ground state's."}, "notes": ["The gradients are for atoms at rest. Vzz is the tensor's principal value of largest size. A coupling is the size of eQVzz/h, for the isotope's tabulated quadrupole moment Q (Stone, IAEA, INDC(NDS)-0833, 2021). A site's number counts its element's sites in the structure's order.", "Spin–orbit coupling is left out, which can move the gradients at and beside Pt. In our tests it moved some heavy elements' by next to nothing, and Bi's in Bi₂Se₃ by over half.", "We haven't compared a gradient at Pt with measurement, so the known error doesn't cover it."], "caution": "Some of these results are doubtful; see the notes after them.", "values": {"sites": {"Ca1": {"Vzz_1e21_V_per_m2": 0.77, "asymmetry": 0.87, "isotope": "43Ca", "quadrupole_coupling_size_MHz": 0.76, "highest_NQR_line_MHz": 0.15}, "Ca2": {"Vzz_1e21_V_per_m2": -0.49, "asymmetry": 0.45, "isotope": "43Ca", "quadrupole_coupling_size_MHz": 0.486, "highest_NQR_line_MHz": 0.102}, "Pt": {"Vzz_1e21_V_per_m2": -1.92, "asymmetry": 0.93, "Vzz_axis": "along c"}, "Zn1": {"Vzz_1e21_V_per_m2": 1.35, "asymmetry": 0.38, "isotope": "67Zn", "quadrupole_coupling_size_MHz": 3.98, "highest_NQR_line_MHz": 1.16}, "Zn2": {"Vzz_1e21_V_per_m2": 0.5, "asymmetry": 0.72, "isotope": "67Zn", "quadrupole_coupling_size_MHz": 1.47, "highest_NQR_line_MHz": 0.409}, "Zn3": {"Vzz_1e21_V_per_m2": 0.27, "asymmetry": 0.5, "isotope": "67Zn", "quadrupole_coupling_size_MHz": 0.784, "highest_NQR_line_MHz": 0.225}}}, "structure": {"cell": {"a": 5.103, "b": 15.345, "c": 7.233}, "sites": [["Ca", "4k", 0, 0, 0.238], ["Ca", "8n", 0, 0.339, 0.245], ["Pt", "2b", 0.5, 0, 0], ["Zn", "2c", 0.5, 0, 0.5], ["Zn", "4i", 0, 0.1762, 0], ["Zn", "4j", 0, 0.1677, 0.5]], "relaxed_in": "r²SCAN", "starting_structure": "a calculated one from the Alexandria database"}, "ground_state": {"method": "r²SCAN", "program": "dft", "energy_above_hull_meV_per_atom": 74, "magnetic_order": "none"}, "notes_on_the_results": {"notes": ["At Pt, a coarser mesh of k-points changes the gradient by 11%.", "By Löwdin's projections in the DFT code, Pt's d orbitals hold 9.23 electrons, and dxy + dx²−y² − (dxz + dyz)/2 − dz² is 0.00, with z along the axis of Vzz. These counts move charge from anions to cations, so they compare only between sites with like neighbours, and to about 0.03 electron. A positive imbalance makes Vzz more positive, but uneven p orbitals, which aren't counted, often outweigh it.", "The gradient at Pt is what is left of large parts that cancel.", "At Ca1, Ca2, Zn1, Zn2 and Zn3, a coarser mesh of k-points may change the gradient by up to a quarter, or by 0.04 × 10²¹ V/m² where it is small.", "Where the asymmetry is near 1, Vzz's sign and axis say little."]}, "run_times": {"this_property": ["r²SCAN single point with electric field gradients (12 atoms, 648 k-points): 3.6 min on 4 vCPUs (Intel Xeon).", "r²SCAN single point with electric field gradients on a coarser k-mesh as a check (12 atoms, 320 k-points): 22 s on 4 vCPUs (Intel Xeon).", "r²SCAN single point (12 atoms, 320 k-points): 15 s on 16 vCPUs (AMD EPYC).", "Together these used 20 vCPU-minutes."]}}